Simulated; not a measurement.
{"formula": "CaBe2P2", "space_group": "P-3m1", "property": "Seebeck coefficient against doping and temperature", "of": {"carriers": "holes"}, "method": {"name": "Boltzmann equation at a constant relaxation time, on HSE06's bands with spin–orbit coupling, as our own script fitted them to its levels and r²SCAN's", "program": "The DFT code and BoltzTraP2 26.3.1", "known_error": "In our tests on 16 doped crystals with gaps under 1 eV in r²SCAN, it missed 66 measured coefficients by 20 μV/K in the median, and nine in ten by under 70."}, "notes": ["BoltzTraP2 interpolated the bands from 452 k-points that symmetry leaves distinct, and misses further points near the edges by about 1 meV.", "Each mass is that of one parabolic band with as many holes and the same conductivity or Seebeck coefficient.", "The values without an axis are for grains of all orientations side by side.", "While one sign of carrier conducts, the coefficient depends on how the relaxation time changes with energy, and not on its length. The second set of values has scattering in proportion to the density of states, which in doped crystals missed measurements by more, nearly always falling short, and sometimes had the wrong sign.", "The highest power factor is sought among the dopings of 10¹⁷ to 10²¹ per cm³ that give the coefficient the carriers' own sign, and leave the Fermi level within 0.5 eV of the gap.", "Doping only moves the Fermi level in the static crystal's bands, which is crude at 10²¹ per cm³. Phonon drag and polarons are left out, and whether the crystal can be so doped or so heated isn't calculated."], "caution": "Some of these results are doubtful; see the notes after them.", "structure": {"cell": {"a": 3.742, "c": 6.604}, "sites": [["Ca", "1a", 0, 0, 0], ["Be", "2d", "1/3", "2/3", 0.3777], ["P", "2d", "1/3", "2/3", 0.7158]], "relaxed_in": "r²SCAN", "starting_structure": "a calculated one from the Materials Project"}, "values": {"net_doping_per_cm3": [1e+18, 1e+19, 1e+20, 1e+21], "seebeck_coefficient_microvolt_per_K": {"300 K": [425, 240, 91, 27], "600 K": [532, 336, 157, 53], "900 K": [589, 394, 206, 79]}, "seebeck_coefficient_with_scattering_by_density_of_states_microvolt_per_K": {"300 K": [329, 161, 56, 0], "600 K": [454, 263, 104, 6], "900 K": [516, 321, 142, 17]}, "seebeck_coefficient_by_axis_microvolt_per_K": {"a": {"300 K": [426, 241, 92, 23], "600 K": [532, 337, 157, 49], "900 K": [588, 393, 205, 75]}, "c": {"300 K": [422, 236, 89, 38], "600 K": [529, 333, 157, 66], "900 K": [593, 396, 211, 90]}}, "conductivity_over_relaxation_time_1e18_per_ohm_m_s": {"300 K": [0.071, 0.71, 7.0, 51], "600 K": [0.069, 0.69, 6.7, 50], "900 K": [0.066, 0.65, 6.3, 49]}, "conductivity_over_relaxation_time_by_axis_1e18_per_ohm_m_s": {"a": {"300 K": [0.085, 0.84, 8.4, 59], "600 K": [0.083, 0.82, 8.1, 58], "900 K": [0.079, 0.78, 7.6, 57]}, "c": {"300 K": [0.044, 0.44, 4.2, 34], "600 K": [0.042, 0.42, 4.0, 34], "900 K": [0.04, 0.39, 3.8, 33]}}, "undoped_seebeck_coefficient_microvolt_per_K": {"900 K": -31}, "undoped_seebeck_coefficient_with_scattering_by_density_of_states_microvolt_per_K": {"900 K": 555}, "undoped_seebeck_coefficient_by_axis_microvolt_per_K": {"a": {"900 K": -126}, "c": {"900 K": 670}}, "undoped_conductivity_over_relaxation_time_1e18_per_ohm_m_s": {"900 K": 0.0034}, "undoped_conductivity_over_relaxation_time_by_axis_1e18_per_ohm_m_s": {"a": {"900 K": 0.0045}, "c": {"900 K": 0.0012}}, "undoped_carriers_of_each_sign_per_cm3": {"900 K": 2.7e+16}, "fermi_level_below_the_valence_band_top_eV": {"300 K": [-0.05, 0.02, 0.13, 0.46], "600 K": [-0.17, -0.05, 0.11, 0.45], "900 K": [-0.32, -0.14, 0.07, 0.43]}, "conductivity_mass_in_electron_masses": {"300 K": [0.4, 0.4, 0.4, 0.55], "600 K": [0.41, 0.41, 0.42, 0.56], "900 K": [0.43, 0.43, 0.44, 0.57]}, "seebeck_mass_in_electron_masses": {"300 K": [0.59, 0.63, 0.69, 0.88], "600 K": [0.67, 0.68, 0.7, 0.89], "900 K": [0.71, 0.71, 0.73, 0.91]}, "highest_power_factor_over_relaxation_time_1e10_W_per_m_K2_s": {"300 K": 6.0, "600 K": 17, "900 K": 31}, "doping_at_that_power_factor_per_cm3": {"300 K": 6e+19, "600 K": 1e+20, "900 K": 3e+20}, "seebeck_coefficient_at_that_power_factor_microvolt_per_K": {"300 K": 118, "600 K": 132, "900 K": 129}, "gap_of_these_bands_eV": 1.36}, "ground_state": {"method": "r²SCAN", "program": "dft", "energy_above_hull_meV_per_atom": 0, "magnetic_order": "none"}, "notes_on_the_results": {"notes": ["The bands are r²SCAN's, corrected by a fit to HSE06's own levels at 72 k-points. Near the edges the fit misses a point that is left out of it by about 1 meV, on average.", "The bands have a gap of 1.36 eV, against a gap of 0.98 eV in r²SCAN with spin–orbit coupling.", "Within 0.3 eV of their top, the valence bands have maxima at Γ (one valley) and at Γ (one valley, 0.04 eV lower).", "The undoped values hang on the gap, and the coefficient above all on the assumption that electrons and holes have the same relaxation time. At 900 K the two sets disagree even in its sign, so the bands alone don't settle it. At 900 K they hold only for a perfect crystal, since a real one's defects can outnumber so few carriers. At 300 and 600 K the gap is too wide for the sums to give them.", "The remaining notes are on the crystal's structure and ground state.", "At its size, the gap in r²SCAN is typically 20 to 40% too narrow, by our tests, and can be under half the real one."]}, "run_times": {"this_property": ["r²SCAN+SOC single point with band energies, 4 runs (5 atoms, 144 k-points): from 8 s (bands at 4 k-points) to 22 s (bands at 69 k-points) on 4 vCPUs (Intel Xeon), summing to 54 s.", "r²SCAN+SOC single point with band energies, 2 runs (5 atoms, 144 k-points): 7 s (bands at 255 k-points) and 14 s (bands at 172 k-points) on 16 vCPUs (Intel Xeon).", "Gaussian-process model of a hybrid's correction to the bands, 3 runs: 1 to 2 s each on 4 vCPUs (AMD EPYC), summing to 5 s.", "HSE06+SOC single point with band energies, 2 runs (5 atoms, 144 k-points, light settings): 42 s (bands at 20 k-points) and 1.7 min (bands at 28 k-points) on 16 vCPUs (Intel Xeon).", "BoltzTraP2, band interpolation and Boltzmann transport (5 atoms, 5 bands, 452 irreducible k-points): 10 s on 4 vCPUs (AMD EPYC).", "BoltzTraP2, band interpolation and search for valleys (5 atoms, 5 bands, 452 irreducible k-points): 6 s on 4 vCPUs (AMD EPYC).", "Together these used 50 vCPU-minutes."]}}